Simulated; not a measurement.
{"material": "amorphous SiO₂/largely crystalline HfO₂ with an oxide layer of 50% Ca and 50% Dy", "family": "dipole layers between amorphous silica and largely crystalline hafnia", "design": {"dopant": "Ca", "codopant": "Dy", "share": 50}, "added_cations_1e14_per_cm2": {"Ca": 3.63, "Dy": 3.63}, "method": "Learned potentials made this structure. NEP89 quenched the two films, and PET-MAD relaxed them, and then, with every mass set to 25 u, melted the middle of the stack at 5000 K, held it at 3200 K for 4.5 ps, cooled it to 1400 K in 9 ps and then to 100 K, and relaxed it. r²SCAN in our DFT code at 500 eV (PAW, Γ point, dipole correction) then relaxed it for up to 12 steps, towards 0.12 eV/Å. Atoms tagged 0 stayed where the potentials put them, and those tagged 2 moved as one body. The undoped stacks' and crystalline oxides' values were calculated beforehand in our DFT code, with the same PAW files. A threshold shift is the vacuum step of a blank, which is the same stack with a layer of HfO₂, less this stack's. The learned potential is poor for open 4f shells, so it melted Y in place of Dy, and only the DFT relaxation tells the two apart. There Dy is trivalent, with its 4f electrons held in the core, so their levels are left out of the gap.", "check_against_measurements": "This method missed its check: for six elements, differences between mean shifts were 0.32 V off, where 0.25 was allowed and predicting no change gives 0.44. That supports a large change's direction, and not its size. The other quantities are unchecked. No measured shift was compared for Ca. Measured with Dy alone, in other stacks: about −0.25 V from a 1 nm cap, of which an unknown share reached the interface (Van Elshocht et al., Journal of Vacuum Science and Technology B 27, 209, 2009).", "limits": "There is no silicon channel, gate metal or fixed charge, and the layer was put at the interface by hand. The potentials have no explicit long-range electrostatics. PET-MAD's energies favour large dipoles more than r²SCAN's do, so it probably exaggerates differences between layers. The slab's free faces can set its gap. The melt's height is fixed by an assumed volume for each oxide, which the added thickness mostly repeats.", "note": "This is one small glass. Its step scatters from glass to glass by 0.6 to 1.2 V, depending on the layer, so only the mean of many is a prediction. A state's shares are as our DFT code divides it among the atoms, and another division would give other shares.", "caution": "Some of these results are doubtful; see the notes after them.", "zero_of_the_shifts": "The blank only adds HfO₂ to HfO₂, which should shift nothing, yet its vacuum step lies 0.26 ± 0.05 V from that of the stack with no layer, for an unknown cause. So the zero of these shifts is unsure by about that much, and those from the blank were mostly more negative than the measured ones.", "threshold_shift_of_all_cells_V": {"mean": -0.68, "standard_error": 0.082, "cells": 128, "mean_from_the_stack_with_no_layer": -0.415}, "r2SCAN": {"vacuum_step_hafnia_less_silica_eV": -0.734, "slab_gap_eV": 4.155, "highest_filled_state_shares": {"Si": 0.0, "O": 0.96, "Hf": 0.04, "Ca": 0.0, "Dy": 0.0}, "lowest_empty_state_shares": {"Si": 0.01, "O": 0.47, "Hf": 0.42, "Ca": 0.07, "Dy": 0.02}, "threshold_shift_V": -0.533, "largest_force_left_eV_per_angstrom": 0.738, "dopants": {"Ca": {"effective_coordination_number": 4.71, "oxygen_bond_angstrom": 2.355, "share_of_its_oxygens_on_Si": 0.35, "share_of_its_oxygens_on_Hf": 0.8}, "Dy": {"effective_coordination_number": 5.53, "oxygen_bond_angstrom": 2.299, "share_of_its_oxygens_on_Si": 0.45, "share_of_its_oxygens_on_Hf": 0.7}}, "Si_O_Si_bridges": 41, "oxygens_on_one_Si": 14, "O_O_bonds": 0}, "structure_from_the_learned_potentials": {"cell_angstrom": [10.5, 10.5, 29.0], "elements": "Si O Si O O O O O O Si O O Si O O O Si O O O Si O O O Si O O O O O Si O Si Si Si Si Si Si O O O O O Si Si O O O Si O O Si O Si Si O O Si O Si O O O O Si O O O O O Si O O O O Hf O O O O Hf O O Hf O Hf Hf O O O O O Hf O Hf O Hf O Hf Hf Hf O Hf O Hf O Hf O Hf O O Hf O O Hf O Hf O O O O O O Hf Hf Hf Hf O O O O Hf O O O O O O O O O Hf O O O O Ca O Ca Dy O Dy Ca Dy O O Dy O Ca O O O", "tags": "110101100111101110000000111110101111000111001001001010011001101110010001122221121222121211112112111212122211222112112211121112211222222211112212111111111111111111", "positions_angstrom": [[7.859, 5.766, 11.866], [9.592, 2.007, 11.94], [9.562, 9.841, 6.583], [0.115, 9.119, 12.329], [8.583, 8.67, 5.975], [1.402, 2.387, 12.628], [3.467, 0.984, 9.411], [3.155, 3.699, 8.138], [9.185, 4.072, 5.878], [2.251, 6.181, 11.125], [4.184, 9.13, 10.165], [3.839, 6.938, 14.981], [7.949, 8.238, 9.762], [2.905, 9.26, 7.87], [2.924, 6.764, 12.504], [5.421, 3.071, 9.796], [2.965, 9.903, 9.366], [1.441, 1.63, 7.573], [7.373, 2.01, 6.057], [2.531, 6.176, 7.588], [7.741, 3.559, 6.509], [5.068, 5.57, 7.867], [2.299, 7.861, 5.647], [6.284, 1.317, 8.329], [5.455, 9.66, 11.021], [1.32, 2.856, 9.876], [9.51, 8.712, 9.892], [5.31, 0.811, 11.213], [7.074, 2.568, 12.772], [8.574, 0.166, 7.6], [6.16, 1.224, 16.45], [7.752, 3.458, 8.164], [2.837, 6.053, 13.998], [6.832, 2.575, 9.152], [4.41, 1.908, 10.374], [8.221, 2.786, 11.632], [7.122, 0.737, 7.072], [2.515, 6.272, 5.97], [0.587, 4.054, 7.593], [1.12, 7.223, 10.635], [8.399, 4.354, 11.269], [3.339, 5.75, 9.966], [2.121, 0.061, 5.669], [1.067, 1.28, 6.004], [10.408, 2.051, 13.35], [4.037, 5.784, 5.493], [10.129, 0.573, 5.67], [1.535, 9.726, 10.11], [3.575, 5.255, 8.422], [0.416, 9.106, 7.094], [3.505, 2.817, 11.362], [7.108, 8.424, 6.674], [0.686, 1.27, 14.638], [5.492, 5.781, 6.307], [1.964, 9.177, 6.544], [6.592, 10.298, 17.101], [5.569, 9.201, 12.551], [1.657, 3.068, 8.31], [7.347, 8.009, 8.233], [1.908, 3.207, 11.342], [6.913, 9.36, 10.359], [6.373, 9.893, 6.514], [3.538, 4.578, 13.825], [1.578, 4.77, 11.578], [0.413, 8.714, 10.8], [0.985, 2.749, 5.295], [1.237, 5.369, 5.422], [7.78, 2.018, 10.296], [6.233, 7.219, 6.041], [6.572, 4.59, 5.981], [0.334, 4.105, 5.992], [8.907, 1.034, 14.178], [3.74, 3.934, 16.518], [2.311, 8.238, 21.884], [0.548, 3.304, 23.699], [4.06, 7.124, 22.171], [5.806, 5.718, 21.685], [0.645, 7.102, 20.176], [1.044, 9.563, 18.71], [7.564, 0.497, 23.636], [5.905, 7.562, 19.35], [4.056, 3.308, 23.698], [0.554, 0.495, 23.642], [4.054, 1.873, 22.173], [7.294, 8.986, 14.688], [0.56, 7.121, 22.178], [0.551, 3.083, 18.521], [7.552, 3.307, 23.695], [5.427, 1.138, 15.016], [4.022, 9.88, 18.828], [2.298, 4.3, 19.098], [6.091, 5.389, 15.196], [9.302, 4.457, 23.272], [8.938, 7.939, 18.268], [5.712, 0.479, 19.476], [2.298, 0.461, 21.687], [9.463, 6.344, 19.439], [5.358, 1.817, 17.766], [9.426, 2.427, 15.854], [2.302, 4.456, 23.272], [2.316, 6.283, 19.297], [5.804, 2.989, 21.877], [4.808, 5.666, 16.654], [4.052, 5.748, 23.639], [0.55, 1.871, 22.17], [4.066, 8.556, 23.699], [9.776, 5.577, 14.836], [9.478, 4.398, 19.042], [5.805, 4.458, 23.266], [7.56, 8.557, 23.697], [5.81, 8.241, 21.876], [3.882, 3.176, 18.368], [0.633, 1.632, 19.999], [9.303, 5.717, 21.692], [2.335, 0.38, 19.489], [7.333, 1.735, 19.812], [9.313, 9.709, 23.268], [9.313, 8.239, 21.884], [9.403, 2.006, 17.901], [4.089, 1.777, 20.04], [6.756, 9.304, 19.57], [0.565, 8.554, 23.705], [2.357, 1.818, 18.057], [0.285, 8.315, 17.267], [7.794, 8.662, 16.57], [7.555, 1.873, 22.166], [5.813, 9.706, 23.268], [7.515, 6.65, 20.022], [4.06, 7.11, 20.068], [5.807, 0.464, 21.685], [7.551, 5.749, 23.644], [7.56, 7.124, 22.172], [4.056, 0.497, 23.641], [2.301, 2.985, 21.887], [9.308, 0.464, 21.681], [2.296, 5.713, 21.689], [3.352, 6.78, 17.638], [8.808, 4.402, 16.145], [5.528, 4.594, 18.308], [6.071, 7.438, 17.33], [0.554, 5.746, 23.649], [2.311, 9.706, 23.273], [1.472, 8.913, 15.798], [9.302, 2.991, 21.879], [6.322, 5.59, 12.38], [10.04, 3.488, 14.091], [3.55, 8.762, 16.61], [8.746, 6.11, 13.196], [9.268, 0.165, 19.332], [10.351, 9.649, 14.439], [7.853, 6.895, 10.69], [5.631, 4.004, 13.676], [5.903, 7.355, 13.779], [6.839, 0.361, 13.509], [9.414, 9.856, 16.61], [0.654, 6.432, 17.92], [7.582, 3.401, 18.318], [7.362, 2.294, 16.307], [2.147, 3.147, 14.977], [1.316, 5.781, 14.548], [9.464, 7.417, 15.663], [0.667, 3.299, 16.582]]}, "structure_after_r2SCAN": {"cell_angstrom": [10.5, 10.5, 29.0], "elements": "Si O Si O O O O O O Si O O Si O O O Si O O O Si O O O Si O O O O O Si O Si Si Si Si Si Si O O O O O Si Si O O O Si O O Si O Si Si O O Si O Si O O O O Si O O O O O Si O O O O Hf O O O O Hf O O Hf O Hf Hf O O O O O Hf O Hf O Hf O Hf Hf Hf O Hf O Hf O Hf O Hf O O Hf O O Hf O Hf O O O O O O Hf Hf Hf Hf O O O O Hf O O O O O O O O O Hf O O O O Ca O Ca Dy O Dy Ca Dy O O Dy O Ca O O O", "tags": "110101100111101110000000111110101111000111001001001010011001101110010001122221121222121211112112111212122211222112112211121112211222222211112212111111111111111111", "positions_angstrom": [[7.909, 5.693, 11.846], [9.532, 1.819, 12.041], [9.562, 9.841, 6.583], [0.042, 9.176, 12.26], [8.583, 8.67, 5.975], [1.493, 2.58, 12.595], [3.464, 1.009, 9.382], [3.155, 3.699, 8.138], [9.185, 4.072, 5.878], [2.261, 6.287, 11.052], [4.1, 9.146, 10.197], [3.745, 7.066, 14.892], [7.906, 8.174, 9.778], [2.905, 9.26, 7.87], [2.931, 6.851, 12.428], [5.453, 3.076, 9.773], [2.928, 9.937, 9.357], [1.441, 1.63, 7.573], [7.373, 2.01, 6.057], [2.531, 6.176, 7.588], [7.741, 3.559, 6.509], [5.068, 5.57, 7.867], [2.299, 7.861, 5.647], [6.284, 1.317, 8.329], [5.38, 9.648, 11.062], [1.311, 2.878, 9.872], [9.448, 8.708, 9.869], [5.294, 0.808, 11.187], [7.014, 2.524, 12.777], [8.574, 0.166, 7.6], [5.755, 1.596, 16.194], [7.752, 3.458, 8.164], [2.832, 6.104, 13.9], [6.861, 2.56, 9.159], [4.433, 1.917, 10.338], [8.197, 2.696, 11.685], [7.122, 0.737, 7.072], [2.515, 6.272, 5.97], [0.587, 4.054, 7.593], [1.132, 7.317, 10.553], [8.486, 4.254, 11.333], [3.374, 5.805, 9.941], [2.121, 0.061, 5.669], [1.067, 1.28, 6.004], [10.537, 2.302, 13.21], [4.037, 5.784, 5.493], [10.129, 0.573, 5.67], [1.464, 9.814, 10.046], [3.575, 5.255, 8.422], [0.416, 9.106, 7.094], [3.542, 2.884, 11.281], [7.108, 8.424, 6.674], [0.381, 1.356, 14.482], [5.492, 5.781, 6.307], [1.964, 9.177, 6.544], [6.122, 10.518, 16.174], [5.391, 9.243, 12.61], [1.657, 3.068, 8.31], [7.347, 8.009, 8.233], [1.99, 3.34, 11.262], [6.822, 9.217, 10.439], [6.373, 9.893, 6.514], [3.59, 4.662, 13.741], [1.574, 4.875, 11.474], [0.363, 8.777, 10.744], [0.985, 2.749, 5.295], [1.237, 5.369, 5.422], [7.803, 1.985, 10.299], [6.233, 7.219, 6.041], [6.572, 4.59, 5.981], [0.334, 4.105, 5.992], [8.419, 0.956, 14.506], [3.562, 4.222, 16.46], [2.064, 8.594, 21.748], [0.301, 3.661, 23.563], [3.812, 7.481, 22.035], [5.558, 6.074, 21.549], [0.359, 7.42, 20.026], [0.838, 9.834, 18.599], [7.317, 0.854, 23.5], [5.618, 8.089, 19.244], [3.808, 3.665, 23.562], [0.307, 0.852, 23.506], [3.806, 2.23, 22.037], [7.383, 8.904, 14.49], [0.312, 7.478, 22.042], [0.352, 3.355, 18.29], [7.304, 3.664, 23.559], [4.957, 1.833, 14.798], [3.888, 10.119, 18.931], [2.069, 4.567, 18.971], [6.002, 5.608, 15.26], [9.055, 4.814, 23.136], [8.63, 7.846, 17.915], [5.488, 0.886, 19.453], [2.051, 0.817, 21.552], [9.187, 6.578, 19.335], [5.081, 1.963, 17.634], [9.168, 2.54, 15.649], [2.054, 4.813, 23.137], [2.068, 6.564, 19.189], [5.556, 3.345, 21.742], [4.64, 5.942, 16.62], [3.805, 6.105, 23.503], [0.302, 2.227, 22.034], [3.819, 8.913, 23.563], [9.786, 5.724, 14.779], [9.266, 4.653, 18.885], [5.558, 4.815, 23.131], [7.312, 8.914, 23.561], [5.563, 8.597, 21.74], [3.676, 3.481, 18.307], [0.418, 1.952, 19.83], [9.056, 6.074, 21.556], [2.097, 0.655, 19.361], [7.108, 2.131, 19.688], [9.066, 10.066, 23.132], [9.066, 8.595, 21.748], [9.171, 2.264, 17.696], [3.838, 2.134, 19.931], [6.67, 9.811, 19.088], [0.317, 8.91, 23.569], [2.177, 2.068, 17.902], [0.053, 8.512, 17.15], [7.518, 8.876, 16.449], [7.308, 2.23, 22.03], [5.565, 10.063, 23.132], [7.241, 7.166, 19.917], [3.823, 7.433, 19.944], [5.56, 0.821, 21.549], [7.304, 6.106, 23.509], [7.312, 7.48, 22.036], [3.809, 0.854, 23.505], [2.054, 3.342, 21.751], [9.061, 0.82, 21.545], [2.049, 6.069, 21.553], [3.12, 7.046, 17.53], [8.638, 4.562, 15.957], [5.334, 4.793, 18.243], [5.764, 7.778, 17.261], [0.306, 6.102, 23.514], [2.064, 10.063, 23.137], [1.214, 9.168, 15.701], [9.055, 3.348, 21.743], [6.408, 5.484, 12.426], [9.886, 3.62, 13.9], [3.309, 8.923, 16.333], [8.822, 6.193, 13.1], [9.042, 0.51, 19.178], [9.942, 9.697, 14.29], [7.859, 6.77, 10.612], [5.672, 3.987, 13.889], [5.908, 7.322, 13.653], [6.528, 0.406, 13.703], [9.109, 10.01, 16.725], [0.474, 6.631, 17.818], [7.402, 3.716, 18.086], [7.01, 2.625, 16.126], [2.224, 3.194, 14.988], [1.327, 5.801, 14.444], [9.494, 7.61, 15.47], [0.496, 3.463, 16.348]]}, "notes_on_the_results": {"known_limit": "Where our DFT code holds a lanthanide's 4f shell in the core, it uses pslibrary's PAW files with an added f projector. That projector was set by agreement with VASP, so a repeat in VASP isn't wholly independent. "}, "run_times": ["melt and quench of 2 cells with the learned potential PET-MAD, 64 runs (162 atoms): 2,986 to 5,353 s each on 4 vCPUs (AMD EPYC, Intel Xeon).", "r²SCAN relaxation in our DFT code, 128 runs (162 atoms): 137 to 1,012 s each on 16 vCPUs (AMD EPYC, Intel Xeon).", "HSE06 single point in our DFT code, 4 runs (162 atoms): 480 to 729 s each on 16 vCPUs (AMD EPYC)."]}